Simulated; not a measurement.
{"formula": "NaBe2GaCl6", "space_group": "C2/c", "property": "refractive index and optical absorption", "method": {"name": "r²SCAN by independent particles, moved to HSE06's gap, without excitons, local fields, phonons or spin–orbit coupling", "program": "dft", "known_error": "In our tests on 54 crystals with direct gaps over 1.2 eV, it missed the refractive index measured below the gap by 3% on average, while Abbe numbers were about a quarter too high, and absorption near the edge was often only half the measured."}, "notes": ["The onsets rest on HSE06's gap, which is too narrow in such halides, and leave out excitons, which lower a real edge and so take back part of that error. In our tests on five, that gap lay from 1.5 eV under the measured edge of absorption to 0.3 above it.", "Coordinates of k are in the reciprocal axes of the conventional cell.", "The remaining notes are on the crystal's structure and ground state.", "The gap of a halide in r²SCAN is typically 25 to 35% too narrow, by our tests."], "structure": {"cell": {"a": 12.505, "b": 11.507, "c": 6.54, "beta": 105.52}, "sites": [["Na", "4e", 0, 0.1045, 0.25], ["Be", "8f", 0.2136, 0.4138, 0.2533], ["Ga", "4e", 0, 0.6959, 0.25], ["Cl", "8f", 0.1213, 0.0852, 0.6653], ["Cl", "8f", 0.1509, 0.2575, 0.1694], ["Cl", "8f", 0.1485, 0.4688, 0.504]], "relaxed_in": "r²SCAN", "starting_structure": "a calculated one from the Alexandria database"}, "values": {"refractive_index_at_long_wavelengths": 1.77, "electronic_permittivity": 3.13, "refractive_index_at_589_nm": 1.8, "refractive_index_at_589_nm_by_polarisation": {"at 27° from a": 1.78, "along b": 1.8, "at 43° from c": 1.82}, "birefringence_at_long_wavelengths": 0.041, "birefringence_at_589_nm": 0.044, "abbe_number": 33, "onset_of_direct_absorption_at_1_per_μm_eV": 5.36, "onset_above_band_gap_eV": 0.04, "onset_of_direct_absorption_at_10_per_μm_eV": 5.44, "direct_absorption_at_589_nm_per_μm": 0, "efficiency_of_an_ideal_solar_cell_0.5_μm_thick_by_direct_absorption_percent": 0.0}, "ground_state": {"method": "r²SCAN", "program": "dft", "energy_above_hull_meV_per_atom": 63, "magnetic_order": "none"}, "notes_on_the_results": {"notes": ["Every transition is moved up by 0.67 eV, which makes the least direct gap 5.36 eV, as in HSE06. The band gap in HSE06 is 5.32 eV, and without phonons nothing is absorbed between the two.", "The transition across r²SCAN's least direct gap, at the zone-boundary point k = (1, 0, 0), is allowed: its Kane energy 2|p|²/m is 1.20 eV, as a mean over polarisations.", "The polarisations' onsets lie close together: their spread, from where one reaches 1 per μm to where all do, is 0.07 eV.", "Up to 12 eV, the mean ε₂, smoothed by 0.1 eV, has a peak of 4.1 at 6.7 eV."]}, "run_times": {"this_property": ["HSE06 single point with band energies (20 atoms, 12 k-points, bands at 6 k-points): 38 s on 16 vCPUs (Intel Xeon).", "r²SCAN single point with independent-particle optics (20 atoms, 40 k-points, 20-point k-mesh for the optics, 153 bands, k·p interpolation between the k-points): 85 s on 4 vCPUs (Intel Xeon).", "r²SCAN single point with independent-particle optics (20 atoms, 40 k-points, 1 k-point for the optics, 49 empty bands): 46 s on 4 vCPUs (Intel Xeon).", "Together these used 19 vCPU-minutes."]}}